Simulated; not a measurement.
{"series": "The ions of Y(SH)ₙ, in the gas", "what_changes": "the number of SH ligands, n", "about": "These values are gathered from the members' own records, and the series may have further members that aren't given here. A pair of members is compared in the methods that have both. The methods disagree on it if two put it in opposite orders, each by more than any stated margin, and it's otherwise too close to tell if one is within that margin. Signs are counted likewise. A percentage is null where the mean size is within the margin. Agreement between methods doesn't show that they're right.", "quantities": [{"quantity": "the vertical ionisation energy, in eV", "methods_and_checks": ["Single points in PySCF, in a triple-zeta basis with diffuse functions (quadruple zeta for CCSD(T)), on ωB97X-D3(BJ) structures, with a shared spin–orbit shift and, unless the value is vertical, zero-point energy. A member may never have been made. The check that follows covers only the members that are marked as within it. On 24 measured vertical ionisation energies of transition metals' compounds (d⁰ and d¹⁰ halides and oxides, metallocenes and two carbonyls), ωB97M-V is off by a mean of 0.22 eV (2.3%), which passes the limit of 5% that was set beforehand, as do its trends."], "members": [{"member": "Y(SH)", "ωB97M-V": 6.41, "PBE0-D3(BJ)": 6.18, "r²SCAN-D4": 5.92, "B2GP-PLYP-D3(BJ)": 6.34, "CCSD(T)": 6.5}, {"member": "Y(SH)2", "ωB97M-V": 6.36, "PBE0-D3(BJ)": 6.39, "r²SCAN-D4": 6.31, "B2GP-PLYP-D3(BJ)": 6.41, "CCSD(T)": 6.45}, {"member": "Y(SH)3", "ωB97M-V": 9.83, "PBE0-D3(BJ)": 9.22, "r²SCAN-D4": 8.96, "B2GP-PLYP-D3(BJ)": 9.54, "CCSD(T)": 9.84}], "agreement": {"margin": 0.05, "all methods": {"on_each_member's_sign": {"agree": 3, "disagree": 0}, "on_each_pair's_order": {"agree": 2, "disagree": 0, "too_close_to_tell": 1}}, "PBE0-D3(BJ) against ωB97M-V": {"on_each_member's_sign": {"agree": 3, "disagree": 0}, "on_each_pair's_order": {"agree": 2, "disagree": 0, "too_close_to_tell": 1}, "mean_difference": -0.27, "mean_absolute_difference_as_percent_of_the_mean_size": 3.8, "mean_absolute_difference_in_changes_between_members_as_percent_of_their_mean_size": 18.4}, "r²SCAN-D4 against ωB97M-V": {"on_each_member's_sign": {"agree": 3, "disagree": 0}, "on_each_pair's_order": {"agree": 2, "disagree": 0, "too_close_to_tell": 1}, "mean_difference": -0.47, "mean_absolute_difference_as_percent_of_the_mean_size": 6.2, "mean_absolute_difference_in_changes_between_members_as_percent_of_their_mean_size": 23.6}, "B2GP-PLYP-D3(BJ) against ωB97M-V": {"on_each_member's_sign": {"agree": 3, "disagree": 0}, "on_each_pair's_order": {"agree": 2, "disagree": 0, "too_close_to_tell": 1}, "mean_difference": -0.103, "mean_absolute_difference_as_percent_of_the_mean_size": 1.8, "mean_absolute_difference_in_changes_between_members_as_percent_of_their_mean_size": 9.8}, "CCSD(T) against ωB97M-V": {"on_each_member's_sign": {"agree": 3, "disagree": 0}, "on_each_pair's_order": {"agree": 2, "disagree": 0, "too_close_to_tell": 1}, "mean_difference": 0.0633, "mean_absolute_difference_as_percent_of_the_mean_size": 0.8, "mean_absolute_difference_in_changes_between_members_as_percent_of_their_mean_size": 2.3}}}, {"quantity": "the adiabatic ionisation energy, in eV", "methods_and_checks": ["Single points in PySCF, in a triple-zeta basis with diffuse functions (quadruple zeta for CCSD(T)), on ωB97X-D3(BJ) structures, with a shared spin–orbit shift and, unless the value is vertical, zero-point energy. A member may never have been made. Each ion has the lowest form that any start reached. Other isomers weren't searched for, and may lie lower. The check that follows covers only the members that are marked as within it. On 23 measured adiabatic ionisation energies of transition metals' compounds (small oxides, carbonyls, Cp compounds and three monofluorides), ωB97M-V is off by a mean of 0.22 eV (2.9%), which passes the limit of 5% that was set beforehand, as do its trends."], "members": [{"member": "Y(SH)", "ωB97M-V": 6.39, "PBE0-D3(BJ)": 6.16, "r²SCAN-D4": 5.9, "B2GP-PLYP-D3(BJ)": 6.33, "CCSD(T)": 6.49}, {"member": "Y(SH)2", "ωB97M-V": 6.18, "PBE0-D3(BJ)": 6.16, "r²SCAN-D4": 6.08, "B2GP-PLYP-D3(BJ)": 6.21, "CCSD(T)": 6.27}, {"member": "Y(SH)3", "ωB97M-V": 8.81, "PBE0-D3(BJ)": 8.57, "r²SCAN-D4": 8.52, "B2GP-PLYP-D3(BJ)": 8.74, "CCSD(T)": 8.9}], "agreement": {"margin": 0.05, "all methods": {"on_each_member's_sign": {"agree": 3, "disagree": 0}, "on_each_pair's_order": {"agree": 2, "disagree": 1}}, "PBE0-D3(BJ) against ωB97M-V": {"on_each_member's_sign": {"agree": 3, "disagree": 0}, "on_each_pair's_order": {"agree": 2, "disagree": 0, "too_close_to_tell": 1}, "mean_difference": -0.163, "mean_absolute_difference_as_percent_of_the_mean_size": 2.3, "mean_absolute_difference_in_changes_between_members_as_percent_of_their_mean_size": 8.4}, "r²SCAN-D4 against ωB97M-V": {"on_each_member's_sign": {"agree": 3, "disagree": 0}, "on_each_pair's_order": {"agree": 2, "disagree": 1}, "mean_difference": -0.293, "mean_absolute_difference_as_percent_of_the_mean_size": 4.1, "mean_absolute_difference_in_changes_between_members_as_percent_of_their_mean_size": 14.8}, "B2GP-PLYP-D3(BJ) against ωB97M-V": {"on_each_member's_sign": {"agree": 3, "disagree": 0}, "on_each_pair's_order": {"agree": 3, "disagree": 0}, "mean_difference": -0.0333, "mean_absolute_difference_as_percent_of_the_mean_size": 0.7, "mean_absolute_difference_in_changes_between_members_as_percent_of_their_mean_size": 3.8}, "CCSD(T) against ωB97M-V": {"on_each_member's_sign": {"agree": 3, "disagree": 0}, "on_each_pair's_order": {"agree": 3, "disagree": 0}, "mean_difference": 0.0933, "mean_absolute_difference_as_percent_of_the_mean_size": 1.3, "mean_absolute_difference_in_changes_between_members_as_percent_of_their_mean_size": 0.4}}}, {"quantity": "the adiabatic electron affinity, in eV", "methods_and_checks": ["Single points in PySCF, in a triple-zeta basis with diffuse functions (quadruple zeta for CCSD(T)), on ωB97X-D3(BJ) structures, with a shared spin–orbit shift and, unless the value is vertical, zero-point energy. A member may never have been made. Each ion has the lowest form that any start reached. Other isomers weren't searched for, and may lie lower. The check that follows covers only the members that are marked as within it. On 36 measured adiabatic electron affinities of transition metals' compounds (mostly oxides and carbonyls, with only two halides), ωB97M-V is off by a mean of 0.20 eV (9.8%), which passes the limit of 12% that was set beforehand, as do its trends."], "members": [{"member": "Y(SH)", "note": "In the reference determinant of B2GP-PLYP-D3(BJ), Y(SH)⁻ is a mixture of spins (⟨S²⟩ is 1.08, against 0.75 for a pure doublet), which makes B2GP-PLYP-D3(BJ) less sure.", "ωB97M-V": 0.48, "PBE0-D3(BJ)": 0.74, "r²SCAN-D4": 0.98, "B2GP-PLYP-D3(BJ)": 0.41, "CCSD(T)": 0.55}, {"member": "Y(SH)2", "ωB97M-V": 1.54, "PBE0-D3(BJ)": 1.36, "r²SCAN-D4": 1.24, "B2GP-PLYP-D3(BJ)": 1.48, "CCSD(T)": 1.63}, {"member": "Y(SH)3", "ωB97M-V": 1.25, "PBE0-D3(BJ)": 1.35, "r²SCAN-D4": 1.4, "B2GP-PLYP-D3(BJ)": 1.32, "CCSD(T)": 1.38}], "agreement": {"margin": 0.05, "all methods": {"on_each_member's_sign": {"agree": 3, "disagree": 0}, "on_each_pair's_order": {"agree": 2, "disagree": 1}}, "PBE0-D3(BJ) against ωB97M-V": {"on_each_member's_sign": {"agree": 3, "disagree": 0}, "on_each_pair's_order": {"agree": 2, "disagree": 0, "too_close_to_tell": 1}, "mean_difference": 0.06, "mean_absolute_difference_as_percent_of_the_mean_size": 16.5, "mean_absolute_difference_in_changes_between_members_as_percent_of_their_mean_size": 41.5}, "r²SCAN-D4 against ωB97M-V": {"on_each_member's_sign": {"agree": 3, "disagree": 0}, "on_each_pair's_order": {"agree": 2, "disagree": 1}, "mean_difference": 0.117, "mean_absolute_difference_as_percent_of_the_mean_size": 29.1, "mean_absolute_difference_in_changes_between_members_as_percent_of_their_mean_size": 75.5}, "B2GP-PLYP-D3(BJ) against ωB97M-V": {"on_each_member's_sign": {"agree": 3, "disagree": 0}, "on_each_pair's_order": {"agree": 3, "disagree": 0}, "mean_difference": -0.02, "mean_absolute_difference_as_percent_of_the_mean_size": 6.1, "mean_absolute_difference_in_changes_between_members_as_percent_of_their_mean_size": 13.2}, "CCSD(T) against ωB97M-V": {"on_each_member's_sign": {"agree": 3, "disagree": 0}, "on_each_pair's_order": {"agree": 3, "disagree": 0}, "mean_difference": 0.0967, "mean_absolute_difference_as_percent_of_the_mean_size": 8.9, "mean_absolute_difference_in_changes_between_members_as_percent_of_their_mean_size": 5.7}}}, {"quantity": "the peak of the total cross section for ionisation by electrons, in Å²", "methods_and_checks": ["The binary-encounter-Bethe (BEB) model, on PySCF's Hartree–Fock orbitals with its threshold moved to DFT's ionisation energy, or on G₀W₀'s levels from ωB97X-D3(BJ). Both have core potentials beyond Ne. On 1 measured peak cross section of a transition metal's compound, BEB on Hartree–Fock's levels is off by 0.30 Å² (2.0%), but that is too few to judge."], "members": [{"member": "Y(SH)", "BEB on Hartree–Fock's levels": 10.7, "BEB on G₀W₀'s levels": 11.4}, {"member": "Y(SH)2", "BEB on Hartree–Fock's levels": 13.4, "BEB on G₀W₀'s levels": 14.7}, {"member": "Y(SH)3", "BEB on Hartree–Fock's levels": 16.2, "BEB on G₀W₀'s levels": 17.9}], "agreement": {"BEB on G₀W₀'s levels against BEB on Hartree–Fock's levels": {"on_each_member's_sign": {"agree": 3, "disagree": 0}, "on_each_pair's_order": {"agree": 3, "disagree": 0}, "mean_difference": 1.23, "mean_absolute_difference_as_percent_of_the_mean_size": 9.2, "mean_absolute_difference_in_changes_between_members_as_percent_of_their_mean_size": 18.2}}}, {"quantity": "the mean static electronic polarisability, in Å³", "methods_and_checks": ["ωB97M-V without its VV10 term, in PySCF, with all electrons in x2c-TZVPPall and diffuse functions. The polarisability is the electronic part alone, from the dipole in small static fields. The check that follows covers only the members that are marked as within it. On 16 measured polarisabilities (of hydrides, halides, three metallocenes and OsO4), ωB97M-V is off by a mean of 0.31 Å³ (3.6%), which passes the limit of 6% that was set beforehand, as do its trends."], "members": [{"member": "Y(SH)", "ωB97M-V": 21.2}, {"member": "Y(SH)2", "ωB97M-V": 19.7}, {"member": "Y(SH)3", "ωB97M-V": 16.3}]}]}